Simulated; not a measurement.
{"material": "amorphous SiO₂/largely crystalline HfO₂ with an oxide layer of 75% Ca and 25% Zr", "family": "dipole layers between amorphous silica and largely crystalline hafnia", "design": {"dopant": "Ca", "codopant": "Zr", "share": 25}, "added_cations_1e14_per_cm2": {"Ca": 5.44, "Zr": 1.81}, "method": "Learned potentials made this structure. NEP89 quenched the two films, and PET-MAD relaxed them, and then, with every mass set to 25 u, melted the middle of the stack at 5000 K, held it at 3200 K for 4.5 ps, cooled it to 1400 K in 9 ps and then to 100 K, and relaxed it. r²SCAN at 500 eV (PAW, Γ point, dipole correction) then relaxed it for up to 12 steps, towards 0.12 eV/Å. Atoms tagged 0 stayed where the potentials put them, and those tagged 2 moved as one body. The undoped stacks' and crystalline oxides' values were calculated beforehand in the DFT code, with the same PAW files. A threshold shift is the vacuum step of a blank, which is the same stack with a layer of HfO₂, less this stack's.", "check_against_measurements": "This method missed its check: for six elements, differences between mean shifts were 0.32 V off, where 0.25 was allowed and predicting no change gives 0.44. That supports a large change's direction, and not its size. The other quantities are unchecked. No measured shift was compared for Ca. No measured shift was compared for Zr.", "limits": "There is no silicon channel, gate metal or fixed charge, and the layer was put at the interface by hand. The potentials have no explicit long-range electrostatics. PET-MAD's energies favour large dipoles more than r²SCAN's do, so it probably exaggerates differences between layers. The slab's free faces can set its gap. The melt's height is fixed by an assumed volume for each oxide, which the added thickness mostly repeats.", "note": "This is one small glass. Its step scatters from glass to glass by 0.6 to 1.2 V, depending on the layer, so only the mean of many is a prediction. A state's shares are as the DFT code divides it among the atoms, and another division would give other shares.", "zero_of_the_shifts": "The blank only adds HfO₂ to HfO₂, which should shift nothing, yet its vacuum step lies 0.26 ± 0.05 V from that of the stack with no layer, for an unknown cause. So the zero of these shifts is unsure by about that much, and those from the blank were mostly more negative than the measured ones.", "threshold_shift_of_all_cells_V": {"mean": -0.646, "standard_error": 0.07, "cells": 127, "mean_from_the_stack_with_no_layer": -0.382}, "r2SCAN": {"vacuum_step_hafnia_less_silica_eV": 0.173, "slab_gap_eV": 4.077, "highest_filled_state_shares": {"Si": 0.0, "O": 0.95, "Hf": 0.04, "Ca": 0.0, "Zr": 0.0}, "lowest_empty_state_shares": {"Si": 0.23, "O": 0.69, "Hf": 0.01, "Ca": 0.07, "Zr": 0.01}, "threshold_shift_V": -1.699, "largest_force_left_eV_per_angstrom": 0.791, "dopants": {"Ca": {"effective_coordination_number": 4.5, "oxygen_bond_angstrom": 2.339, "share_of_its_oxygens_on_Si": 0.52, "share_of_its_oxygens_on_Hf": 0.52}, "Zr": {"effective_coordination_number": 4.36, "oxygen_bond_angstrom": 2.038, "share_of_its_oxygens_on_Si": 0.33, "share_of_its_oxygens_on_Hf": 0.44}}, "Si_O_Si_bridges": 43, "oxygens_on_one_Si": 11, "O_O_bonds": 0}, "structure_from_the_learned_potentials": {"cell_angstrom": [10.5, 10.5, 29.0], "elements": "Si Si O O Si O Si O Si Si O O O O O O Si O O Si O O Si O O O O O Si O O O O Si O O Si Si O O Si O Si Si O O Si Si O O O O O O Si O O O O O O O Si O O Si O Si Si O O Si O O O Hf Hf O Hf Hf O Hf Hf O O O O O O Hf O O O O O O O O O Hf Hf O O O Hf Hf O O O Hf O O O O Hf O Hf O O Hf Hf O Hf Hf Hf Hf O O O O O Hf O Hf O O O O O Hf O O O Hf Ca Ca O Zr O O O O Zr O O O Ca Ca O O Ca Ca", "tags": "101011110001111000100001101100000001100111100011101010011100011000010001112212221112122122111221222121121112122221211122121121211122221121211122111111111111111111", "positions_angstrom": [[10.034, 5.216, 10.954], [3.743, 7.962, 6.441], [8.446, 7.448, 17.61], [6.683, 7.696, 8.336], [9.691, 7.172, 16.544], [1.373, 7.775, 9.895], [7.675, 9.386, 11.548], [2.745, 5.657, 9.554], [7.82, 4.75, 7.494], [2.595, 2.684, 7.77], [5.491, 1.182, 6.607], [2.88, 0.148, 12.997], [6.923, 9.435, 15.948], [8.55, 0.332, 11.569], [6.481, 9.718, 10.437], [7.615, 5.301, 9.012], [2.109, 6.927, 8.75], [10.08, 1.79, 8.607], [6.396, 6.519, 10.846], [6.416, 6.373, 9.22], [4.412, 10.348, 8.569], [3.906, 3.559, 8.089], [4.159, 0.345, 7.033], [8.769, 8.273, 11.059], [7.27, 9.058, 13.063], [9.396, 4.462, 7.33], [5.428, 0.57, 13.596], [4.565, 0.824, 11.049], [6.806, 7.455, 6.724], [1.114, 6.364, 7.618], [6.284, 1.548, 9.104], [2.072, 2.208, 9.206], [2.573, 7.153, 5.589], [4.028, 4.717, 9.21], [5.128, 5.672, 8.558], [0.127, 3.942, 10.106], [10.099, 8.104, 9.888], [6.64, 1.864, 7.538], [7.368, 5.939, 6.468], [6.147, 4.318, 12.268], [1.678, 9.764, 13.678], [3.033, 4.079, 17.854], [10.212, 0.169, 11.479], [9.496, 8.738, 6.796], [3.752, 9.564, 6.141], [1.523, 3.654, 7.097], [4.22, 1.002, 12.659], [0.543, 2.42, 9.753], [4.319, 4.038, 10.624], [0.493, 5.216, 5.401], [8.498, 4.757, 11.469], [6.892, 3.44, 7.261], [1.491, 10.146, 15.259], [9.544, 8.254, 8.357], [1.056, 6.641, 6.026], [9.868, 6.439, 9.96], [0.063, 9.705, 10.26], [0.244, 1.665, 11.151], [3.296, 7.754, 8.005], [2.926, 1.389, 6.88], [8.011, 1.134, 7.141], [0.271, 10.21, 12.91], [4.495, 4.083, 12.261], [10.473, 7.84, 5.844], [5.292, 7.533, 6.108], [9.605, 1.288, 7.113], [10.063, 10.273, 6.731], [5.415, 0.289, 9.798], [0.107, 3.94, 6.393], [7.954, 8.522, 6.254], [10.096, 2.412, 6.004], [7.152, 5.59, 12.002], [3.242, 2.355, 19.858], [8.446, 9.191, 19.63], [1.911, 4.039, 21.782], [8.631, 0.538, 23.164], [6.934, 2.467, 18.135], [4.63, 7.543, 21.589], [3.384, 0.54, 23.174], [6.045, 2.289, 22.063], [5.856, 7.601, 18.014], [10.083, 10.438, 16.097], [1.919, 2.324, 18.362], [9.882, 4.042, 21.578], [0.557, 4.029, 18.032], [9.881, 0.541, 21.582], [4.68, 2.293, 23.54], [5.784, 9.284, 19.929], [4.63, 0.544, 21.586], [0.798, 5.79, 22.064], [9.128, 0.922, 14.853], [9.781, 8.497, 15.601], [8.711, 0.067, 17.621], [9.879, 7.541, 21.579], [1.91, 7.542, 21.784], [1.677, 8.175, 13.439], [9.928, 2.292, 23.538], [7.488, 9.291, 23.588], [7.488, 5.786, 23.593], [7.042, 9.329, 18.093], [6.045, 9.29, 22.066], [6.849, 2.3, 16.151], [6.641, 6.016, 16.014], [2.238, 2.29, 23.599], [9.688, 7.579, 19.52], [9.784, 0.425, 19.399], [3.235, 5.806, 19.83], [2.239, 9.29, 23.598], [0.4, 7.218, 17.686], [3.383, 7.54, 23.175], [7.16, 0.54, 21.772], [4.63, 4.047, 21.588], [1.91, 0.54, 21.785], [3.158, 7.072, 17.583], [0.797, 2.29, 22.067], [5.701, 4.158, 17.943], [6.998, 5.814, 18.146], [3.259, 0.912, 17.793], [9.929, 9.286, 23.538], [8.634, 7.536, 23.165], [9.59, 4.012, 19.392], [7.487, 2.287, 23.587], [4.429, 0.534, 19.438], [4.402, 7.58, 19.447], [0.796, 9.289, 22.067], [1.85, 5.708, 18.376], [7.16, 4.04, 21.773], [5.768, 2.405, 19.894], [4.763, 7.642, 14.661], [3.347, 9.271, 19.363], [7.157, 7.538, 21.78], [3.383, 4.04, 23.174], [9.929, 5.787, 23.535], [8.633, 4.037, 23.163], [8.523, 5.828, 19.598], [0.476, 9.245, 19.864], [4.68, 5.791, 23.55], [0.536, 2.204, 19.922], [2.237, 5.79, 23.594], [4.4, 4.078, 19.518], [0.39, 5.666, 12.229], [5.793, 5.787, 19.898], [4.682, 9.292, 23.544], [6.043, 5.788, 22.071], [9.919, 7.277, 13.534], [2.42, 6.666, 12.04], [9.636, 5.954, 15.534], [6.589, 7.827, 14.743], [3.774, 5.24, 13.051], [6.019, 0.57, 18.124], [0.619, 0.727, 17.75], [0.542, 5.859, 19.946], [7.097, 1.01, 14.693], [7.574, 6.345, 13.342], [8.243, 4.134, 17.749], [4.059, 2.624, 12.81], [4.339, 5.901, 15.888], [7.987, 4.262, 15.234], [7.59, 2.568, 13.612], [8.55, 2.185, 19.383], [2.33, 9.357, 17.4], [7.67, 2.551, 11.528]]}, "structure_after_r2SCAN": {"cell_angstrom": [10.5, 10.5, 29.0], "elements": "Si Si O O Si O Si O Si Si O O O O O O Si O O Si O O Si O O O O O Si O O O O Si O O Si Si O O Si O Si Si O O Si Si O O O O O O Si O O O O O O O Si O O Si O Si Si O O Si O O O Hf Hf O Hf Hf O Hf Hf O O O O O O Hf O O O O O O O O O Hf Hf O O O Hf Hf O O O Hf O O O O Hf O Hf O O Hf Hf O Hf Hf Hf Hf O O O O O Hf O Hf O O O O O Hf O O O Hf Ca Ca O Zr O O O O Zr O O O Ca Ca O O Ca Ca", "tags": "101011110001111000100001101100000001100111100011101010011100011000010001112212221112122122111221222121121112122221211122121121211122221121211122111111111111111111", "positions_angstrom": [[10.05, 5.229, 10.957], [3.743, 7.962, 6.441], [8.291, 7.648, 17.189], [6.683, 7.696, 8.336], [9.552, 7.424, 16.144], [1.373, 7.743, 9.904], [7.676, 9.49, 11.388], [2.74, 5.64, 9.541], [7.82, 4.75, 7.494], [2.595, 2.684, 7.77], [5.491, 1.182, 6.607], [2.565, 0.297, 12.647], [6.723, 9.567, 15.575], [8.559, 0.387, 11.201], [6.472, 9.656, 10.28], [7.615, 5.301, 9.012], [2.109, 6.927, 8.75], [10.08, 1.79, 8.607], [6.373, 6.53, 10.824], [6.416, 6.373, 9.22], [4.412, 10.348, 8.569], [3.906, 3.559, 8.089], [4.159, 0.345, 7.033], [8.798, 8.361, 10.992], [7.227, 9.28, 12.896], [9.396, 4.462, 7.33], [4.931, 0.315, 13.765], [4.549, 0.728, 11.047], [6.806, 7.455, 6.724], [1.114, 6.364, 7.618], [6.284, 1.548, 9.104], [2.072, 2.208, 9.206], [2.573, 7.153, 5.589], [4.028, 4.717, 9.21], [5.128, 5.672, 8.558], [0.073, 3.944, 10.068], [10.127, 8.12, 9.864], [6.64, 1.864, 7.538], [7.368, 5.939, 6.468], [6.144, 4.466, 12.442], [1.533, 9.86, 13.48], [2.884, 4.255, 17.356], [10.186, 0.187, 11.322], [9.496, 8.738, 6.796], [3.752, 9.564, 6.141], [1.523, 3.654, 7.097], [4.062, 0.958, 12.606], [0.551, 2.437, 9.748], [4.438, 4.09, 10.626], [0.493, 5.216, 5.401], [8.498, 4.759, 11.488], [6.892, 3.44, 7.261], [1.335, 10.352, 15.003], [9.544, 8.254, 8.357], [1.056, 6.641, 6.026], [9.834, 6.459, 9.978], [0.164, 9.719, 10.153], [0.283, 1.677, 11.134], [3.296, 7.754, 8.005], [2.926, 1.389, 6.88], [8.011, 1.134, 7.141], [0.025, 10.144, 12.796], [4.53, 4.048, 12.284], [10.473, 7.84, 5.844], [5.292, 7.533, 6.108], [9.605, 1.288, 7.113], [10.063, 10.273, 6.731], [5.403, 0.276, 9.793], [0.107, 3.94, 6.393], [7.954, 8.522, 6.254], [10.096, 2.412, 6.004], [7.16, 5.645, 11.975], [3.072, 2.535, 19.375], [8.296, 9.386, 19.199], [1.746, 4.214, 21.297], [8.465, 0.713, 22.679], [6.759, 2.624, 17.636], [4.464, 7.719, 21.103], [3.219, 0.716, 22.688], [5.88, 2.465, 21.578], [5.71, 7.751, 17.541], [9.851, 10.744, 15.628], [1.749, 2.511, 17.884], [9.716, 4.218, 21.092], [0.392, 4.214, 17.544], [9.715, 0.716, 21.096], [4.515, 2.469, 23.055], [5.626, 9.459, 19.441], [4.464, 0.719, 21.1], [0.632, 5.966, 21.578], [8.923, 1.445, 14.522], [9.572, 8.75, 15.2], [8.502, 0.26, 17.155], [9.713, 7.717, 21.093], [1.745, 7.717, 21.298], [1.643, 8.272, 13.298], [9.763, 2.468, 23.052], [7.323, 9.466, 23.102], [7.322, 5.961, 23.107], [6.877, 9.482, 17.685], [5.879, 9.466, 21.58], [6.665, 2.529, 15.628], [6.539, 6.099, 15.618], [2.072, 2.466, 23.114], [9.541, 7.77, 19.064], [9.598, 0.625, 18.933], [3.062, 5.958, 19.362], [2.073, 9.466, 23.113], [0.28, 7.487, 17.255], [3.217, 7.716, 22.69], [6.994, 0.715, 21.287], [4.465, 4.223, 21.103], [1.744, 0.716, 21.3], [3.028, 7.228, 17.129], [0.632, 2.465, 21.582], [5.541, 4.328, 17.466], [6.853, 5.976, 17.722], [3.041, 1.04, 17.353], [9.764, 9.462, 23.053], [8.468, 7.712, 22.679], [9.443, 4.181, 18.922], [7.321, 2.463, 23.101], [4.247, 0.703, 18.956], [4.24, 7.726, 18.962], [0.631, 9.465, 21.581], [1.698, 5.887, 17.893], [6.995, 4.216, 21.288], [5.602, 2.574, 19.401], [4.682, 7.526, 14.034], [3.201, 9.423, 18.937], [6.991, 7.713, 21.295], [3.217, 4.215, 22.689], [9.763, 5.963, 23.05], [8.468, 4.213, 22.677], [8.375, 5.993, 19.135], [0.329, 9.44, 19.358], [4.514, 5.966, 23.064], [0.369, 2.401, 19.442], [2.071, 5.966, 23.109], [4.237, 4.239, 19.041], [0.44, 5.674, 12.193], [5.623, 5.954, 19.426], [4.516, 9.468, 23.059], [5.877, 5.963, 21.586], [9.883, 7.475, 13.252], [2.522, 6.688, 12.136], [9.591, 6.157, 15.194], [6.465, 7.886, 14.453], [3.712, 5.119, 13.107], [5.823, 0.75, 17.622], [0.378, 0.992, 17.269], [0.385, 6.037, 19.456], [6.792, 0.978, 14.351], [7.631, 6.554, 13.166], [8.094, 4.285, 17.28], [4.057, 2.588, 12.733], [4.221, 5.821, 15.456], [8.014, 4.36, 14.968], [6.888, 2.016, 12.752], [8.374, 2.36, 18.903], [2.017, 9.477, 17.082], [7.74, 2.547, 11.002]]}, "run_times": ["melt and quench of 2 cells with the learned potential PET-MAD, 64 runs (162 atoms): 1,955 to 5,903 s each on 4 vCPUs (AMD EPYC, Intel Xeon).", "r²SCAN relaxation, 127 runs (162 atoms): 81 to 926 s each on 16 vCPUs (AMD EPYC, Intel Xeon).", "HSE06 single point, 4 runs (162 atoms): 489 to 983 s each on 16 vCPUs (AMD EPYC, Intel Xeon)."]}